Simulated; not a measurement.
{"formula": "Pd4Au", "space_group": "Immm", "property": "magnetocrystalline anisotropy and orbital moments", "method": {"name": "r²SCAN with spin–orbit coupling, in the projected form, by second variation, summed by tetrahedra", "program": "dft", "known_error": "On 20 ferromagnetic metals in our tests, given their measured structures and orders, it had the measured easy direction for 16 and the anisotropy constant within a factor of two for 10, but another order can reverse its sign. r²SCAN has no unique form for spins that can tilt. On 60 random magnets with small cells, in the DFT code but with smearing, older PAW data and coarser k-meshes, the spin–orbit part in its multicollinear form, which we trust less, differed from the projected form's by a median of 21%, and had the other sign for 6. In the projected form, second variation came within 10% of self-consistent runs for 56 of the 58 of those that had both."}, "notes": ["With so heavy an element, second variation can be a third off a self-consistent result.", "The anisotropy is for 0 K, and includes the dipolar energy. We haven't tested the orbital moments against measurements.", "An element's sites are numbered as they come in the structure."], "caution": "The crystal's structure or ground state is in some doubt; see the notes after the results.", "structure": {"cell": {"a": 2.804, "b": 3.929, "c": 14.032}, "sites": [["Pd", "4i", 0, 0, 0.2016], ["Pd", "4i", 0, 0, 0.3973], ["Au", "2a", 0, 0, 0]], "relaxed_in": "r²SCAN", "starting_structure": "a calculated one from the Alexandria database"}, "values": {"anisotropy_constant_MJ_per_m3": 0.37, "anisotropy_energy_meV_per_magnetic_atom": 0.045, "easy_axis": "c", "direction_is_clear_of_the_k_point_error": true, "spin_magnetisation_T": 0.17, "orbital_moments_μB": {"spins along c": {"Pd1": 0.048, "Pd2": 0.029, "Au": 0.019}, "spins along a": {"Pd1": 0.052, "Pd2": 0.027, "Au": 0.019}}}, "ground_state": {"method": "r²SCAN", "program": "dft", "energy_above_hull_meV_per_atom": 13, "magnetic_order": "ferromagnetic", "kind_of_order_is_decided_in_this_method": false}, "notes_on_the_results": {"notes": ["Spin–orbit coupling is added to the collinear state by second variation. In r²SCAN the spin moments within atomic spheres are Pd1 0.33, Pd2 0.24, Au 0.03 μB.", "The easiest direction is c. Spins along a cost 0.045 meV per magnetic atom more, and along b, the hardest, 0.046. The barrier between the first two is K = 0.371 MJ/m³, to within about 0.072 from the k-points and how they are summed.", "In meV per magnetic atom, the energy along a less that along c is made of +0.0275 from spin–orbit coupling in second variation with smearing, +0.0174 from removing the smearing and −0.0002 from the dipolar fields between the atoms (without a sample's shape). Half the change in each element's spin–orbit energy is Pd −0.0437, Au +0.0624. That splits what two elements cause together equally between them, and would add up to the first part if second order were exact. The shares leave out what removing the smearing adds, so they are at best a rough guide to which element causes the anisotropy.", "Orbital moments are means over a site's atoms, projected on orthogonalised (Löwdin) atomic orbitals, in second variation, and positive where parallel to the atom's spin.", "The anisotropy field 2|K|/M would be 5.6 T and the hardness 4.09, but no field, magnetic hardness or energy product is given as a value where μ₀M is under 0.2 T.", "The dipolar part is summed over the spin density of the run without spin–orbit coupling. It leaves out each atom's field on itself, taking an atom to be all the points that lie nearest to it.", "In its projected form, r²SCAN sees the spin density only along the direction that is being tested, so a tilt of the spins away from that direction has no exchange field.", "The finest k-mesh has 18,225 points. The directions' energies are summed on it by tetrahedra, which have no smearing but converge more slowly with the k-mesh. The density, the spin and orbital moments and the elements' shares have a Gaussian smearing of 0.1 eV. The PAW data and the cutoff, of 462 eV, are the defaults of the DFT code.", "The remaining notes are on the crystal's structure and ground state.", "The magnetic order is undecided, since the lowest states are too close to rank with confidence. DFT often gives a metal weak moments that the real one lacks, so this one's may not be real."]}, "run_times": {"this_property": ["r²SCAN single point (5 atoms, 675 k-points, spin-polarised): 49 s on 4 vCPUs (Intel Xeon).", "NumPy and SciPy, dipolar sum over the spin density: 7 s on 4 vCPUs (Intel Xeon).", "r²SCAN single point with force-theorem magnetic anisotropy, continued from the converged state, 2 runs (5 atoms, 675 k-points, spin-polarised): 6.6 min (5,400-point k-mesh for the non-self-consistent bands) and 15 min (18,225-point k-mesh for the non-self-consistent bands) on 4 vCPUs (Intel Xeon).", "Together these used 91 vCPU-minutes."]}}